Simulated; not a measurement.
{"material": "amorphous Al₅₂P₂₇B₂₁ oxide", "nominal_atomic_percent": {"Al": 18.77, "B": 7.58, "O": 63.9, "P": 9.75}, "how_its_cells_were_made": "The learned potential PET-MAD-S 1.6 cooled 6 melts of about 100 atoms (starting temperature 3700 to 4100 K) at 100 to 110 K/ps, with its pressure corrected to DFT's, to 45% of their starting temperature, and then to 300 K in a few ps. VASP, in r²SCAN+rVV10 without spin, then relaxed each glass's atoms and volume at 0 K. Springs kept the hot anions from pairing. So fast a quench leaves more disorder than a real glass has, and the composition may really crystallise or unmix.", "cell": "Number 6 of 6. One cell's values scatter about the glass's.", "atoms_in_the_cell": {"Al": 19, "B": 7, "O": 64, "P": 10}, "structure": {"method": "A learned potential's quench, last relaxed in r²SCAN+rVV10 by our DFT code.", "cubic_cell_side_angstrom": 10.844, "positions_angstrom": {"Al": [[7.18, 7.59, 10.76], [0.67, 2.29, 8.64], [3.65, 1.1, 9.39], [7.58, 4.77, 9.47], [8.08, 1.61, 4.93], [9.92, 9.77, 2.52], [4.22, 0.23, 6.34], [4.09, 9.77, 2.91], [9.32, 7.58, 8.98], [1.8, 4.62, 4.48], [10.78, 4.69, 7.27], [2.05, 5.1, 9.5], [6.19, 2.95, 2.14], [6.61, 6.81, 5.25], [9.96, 3.16, 0.36], [2.5, 6.05, 6.93], [1.6, 8.12, 9.4], [1.03, 10.35, 5.13], [3.81, 3.01, 7.77]], "B": [[9.68, 7.04, 2.77], [8.88, 6.03, 6.79], [1.45, 0.32, 2.64], [4.48, 5.05, 5.75], [7.84, 3.81, 6.8], [1.45, 1.48, 0.43], [10.05, 8.66, 0.12]], "O": [[1.04, 1.23, 1.73], [2.69, 10.78, 2.97], [1.39, 8.54, 4.8], [5.47, 5.84, 6.13], [6.75, 8.43, 4.63], [0.65, 4.17, 8.82], [4.23, 1.31, 4.99], [10.69, 10.1, 6.37], [8.9, 3.91, 10.11], [6.74, 1.47, 1.26], [0.41, 3.45, 4.5], [7.26, 4.36, 1.96], [7.82, 2.07, 3.25], [5.65, 8.27, 10.3], [6.47, 5.91, 3.74], [3.81, 8.47, 4.13], [8.0, 6.83, 6.28], [3.5, 4.78, 10.47], [0.39, 10.6, 3.42], [9.04, 4.64, 6.47], [2.93, 3.23, 4.06], [2.6, 1.02, 10.8], [4.54, 3.57, 5.97], [4.82, 3.31, 1.1], [0.08, 2.85, 6.89], [1.62, 5.35, 2.86], [4.44, 1.25, 7.68], [4.5, 10.41, 9.77], [4.41, 9.37, 1.27], [3.1, 8.4, 10.25], [7.09, 6.81, 1.47], [5.99, 4.74, 10.26], [4.61, 2.78, 9.5], [1.34, 5.67, 0.29], [9.79, 1.52, 5.07], [10.78, 7.83, 10.08], [2.81, 10.06, 5.88], [3.3, 5.46, 5.23], [7.51, 2.81, 5.98], [9.23, 1.8, 1.17], [1.17, 9.51, 8.41], [10.6, 0.7, 8.44], [0.55, 2.25, 10.51], [5.48, 9.92, 6.09], [5.41, 3.06, 3.7], [9.46, 8.25, 3.22], [5.61, 10.37, 3.58], [7.88, 6.57, 9.48], [8.69, 8.53, 10.75], [8.4, 10.64, 2.33], [3.14, 7.67, 6.48], [1.35, 1.27, 5.42], [10.62, 4.23, 1.59], [2.38, 2.07, 8.39], [3.18, 4.66, 7.87], [10.72, 6.76, 1.91], [1.85, 6.62, 8.56], [10.65, 9.49, 0.97], [7.19, 4.18, 7.89], [8.84, 5.95, 3.05], [7.55, 10.8, 5.08], [1.06, 5.37, 6.09], [9.49, 9.23, 8.29], [9.86, 6.36, 7.73]], "P": [[10.68, 10.11, 7.89], [4.4, 9.14, 10.61], [2.82, 8.56, 5.3], [7.38, 5.75, 2.53], [4.24, 2.75, 4.59], [0.71, 5.44, 1.64], [0.21, 2.27, 5.42], [8.08, 1.23, 1.95], [4.74, 3.93, 10.57], [6.36, 9.88, 4.83]]}}, "density": {"method": "The volume that VASP's r²SCAN+rVV10 gave after the learned potential's quench.", "known_error": "It was 4% from the measured density (root mean square) in 45 oxide glasses and dense films.", "g_per_cm3": 2.5}, "thermal_conductivity": {"method": "Calculated by the harmonic theory of Allen and Feldman, in r²SCAN+rVV10 without spin, by our plane-wave PAW DFT code. That relaxed the cell's atoms again at its volume, to 0.003 eV/Å, and found its force constants by perturbation theory, at 500 eV and Γ. They were interpolated to 4×4×4 wavevectors, with the long-ranged forces of the Born charges. A mode's diffusivity sums its couplings to the others by the heat flux, and we gave that sum's delta function a Gaussian's standard deviation of 1.6 meV, which is four spacings of the lower half of the modes. The modes have Bose–Einstein statistics, and the structure is frozen at every temperature. Anharmonicity, the long free paths of sound waves, any electrons' heat and a film's interfaces are left out.", "known_error": "It usually reads low, and it failed its check on films. For about 55 bulk oxide glasses at room temperature, it gave a median 0.8 of the measured value, and 0.65 to 1.1 for eight in ten. About a quarter of those were measured as diffusivities, which we multiplied by our own heat capacities. For 19 oxide and nitride films the median was 0.8 too, but that range was 0.5 to 1.6, and it predicted the changes between one laboratory's films no better than assuming none. In–Zn and In–Ga–Zn oxides read 0.45 to 0.75, and no oxide of Hf or Zr could be checked. Other temperatures are nearly unchecked, and the cold values can be much lower still, as Si₃N₄'s was at 100 K.", "at_300_k_w_per_m_k": 0.861, "along_x_y_and_z_at_300_k_w_per_m_k": [0.835, 0.908, 0.84], "by_temperature_w_per_m_k": {"100 K": 0.411, "150 K": 0.581, "200 K": 0.705, "250 K": 0.795, "300 K": 0.861, "400 K": 0.951, "500 K": 1.01, "600 K": 1.04}}, "dielectric_response": {"method": "Perturbation theory in r²SCAN+rVV10 by our DFT code, on a shifted 2×2×2 mesh, with the ions' part from the harmonic modes at Γ. One soft mode can dominate that part in a cell.", "known_error": "These weren't themselves checked against measurements. In 356 oxide cells both constants were a median 2% above those of a method in VASP, whose static constant erred by about 25% against measured oxides. That one was 1.6 to 1.8 times too high for five of nine films with much La or Zr, and only 0.4 to 0.6 of the four highest measured constants, those of Nb₂O₅, SrTa₂O₆, LaLuO₃ and a bismuth borate.", "electronic_dielectric_constant": 2.34, "static_dielectric_constant": 4.82, "mean_born_charges_e": {"Al": 2.82, "B": 2.12, "O": -1.61, "P": 3.48}}, "run_times": ["r²SCAN+rVV10 relaxation, perturbation theory with a field and Allen–Feldman sums in our DFT code (100 atoms): 365 s on 16 vCPUs (AMD EPYC)."]}